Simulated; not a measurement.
{"formula": "RbZn(HSeO3)2Br", "space_group": "P2/c", "property": "relaxed structure and formation energy", "method": {"name": "r²SCAN", "program": "dft", "known_error": "On oxides and halides in our tests, it missed measured formation enthalpies by 0.07 eV per atom and volumes by 1% on average. Its competing phases and elements may have used any of our builds. Put on one zero, their energies agreed within 0.13 meV per atom in nine of ten, but about one magnetic run in fifty ended in another state."}, "notes": ["A learned potential took the relaxation's first steps, and DFT finished it. No distortion of lower symmetry was looked for, except any that an order of spins or orbitals brings, so the crystal may be unstable against one.", "The hull is built from a list of measured and predicted phases of these elements, in the same method. Most of those were relaxed by a learned potential and then loosely by DFT, which in a few left the potential's cell as it was.", "A label such as O1 counts that element's sites, in the structure's order.", "Our list of phases has no other structure of this formula, so none was compared.", "The gap in r²SCAN is typically 20 to 30% too narrow, by our tests."], "values": {"formation_energy_eV_per_atom": -1.189, "energy_above_hull_meV_per_atom": 0, "cohesive_energy_eV_per_atom": 3.52, "band_gap_eV": 4.69, "gap_is_direct": false, "least_direct_gap_eV": 4.82, "density_g_per_cm3": 3.81, "volume_Å3_per_atom": 16.32, "magnetic_order": "none", "dimensions_of_bonding": 3, "is_polar": false, "nearest_neighbours_Å": {"H–O": 1.0, "Se–O": 1.68, "Zn–O": 2.02, "Zn–Br": 2.45, "Rb–O": 2.98}, "neighbours": {"Rb": "8 O (6 at 2.98 to 3.04 and 2 at 3.57 Å) and 2 Br at 3.53 Å [2 more O at 4.25 Å]", "Zn": "4 O (2 at 2.02 and 2 at 2.11 Å) and 1 Br at 2.45 Å [ZnO₄Br square pyramid]", "H": "1 O at 1.00 Å, facing 1 O at 1.71 Å (O–H···O 179°)", "Se": "3 O (1 at 1.68, 1 at 1.71 and 1 at 1.77 Å) [SeO₃ trigonal pyramid]", "Br": "1 Zn at 2.45 Å and 2 Rb at 3.53 Å", "O1": "1 H at 1.00 Å, 1 Se at 1.77 Å and 2 Rb at 3.04 and 3.57 Å", "O2 and O3": "1 Se at 1.68 to 1.71 Å, 1 Zn at 2.02 to 2.11 Å (Se–O–Zn 117°) and 1 Rb at 2.98 to 2.99 Å"}, "shortest_distances_of_other_pairs_Å": {"Rb–Se": 3.87}, "lowest_mixture_of_other_formulas": [{"formula": "Zn(HSeO3)2", "space_group": "P2_1/c", "share_of_atoms": 0.846, "formation_energy_eV_per_atom": -1.027, "structure_is_by_analogy": true}, {"formula": "RbBr", "space_group": "Fm-3m", "share_of_atoms": 0.154, "formation_energy_eV_per_atom": -1.989, "structure_is_from": "the Materials Project"}], "energy_above_that_mixture_meV_per_atom": -14}, "structure": {"cell": {"a": 6.489, "b": 6.264, "c": 10.732, "beta": 103.35}, "sites": [["Rb", "2e", 0, 0.167, 0.25], ["Zn", "2f", 0.5, 0.5521, 0.25], ["H", "4g", 0.0667, 0.3421, 0.59], ["Se", "4g", 0.295, 0.3157, 0.9869], ["Br", "2f", 0.5, 0.9436, 0.25], ["O", "4g", 0.035, 0.2203, 0.9239], ["O", "4g", 0.2464, 0.4534, 0.1145], ["O", "4g", 0.3133, 0.4879, 0.3827]], "relaxed_in": "r²SCAN", "before_relaxation": {"source": "a calculated one from the Materials Project", "space_group": "P2/c", "cell": {"a": 6.566, "b": 6.24, "c": 10.95, "beta": 102.84}, "sites": [["Rb", "2e", 0, 0.1626, 0.25], ["Zn", "2f", 0.5, 0.5496, 0.25], ["H", "4g", 0.0719, 0.3434, 0.5914], ["Se", "4g", 0.2937, 0.3154, 0.9866], ["Br", "2f", 0.5, 0.9457, 0.25], ["O", "4g", 0.0322, 0.2189, 0.9217], ["O", "4g", 0.2421, 0.4523, 0.1157], ["O", "4g", 0.3161, 0.479, 0.3856]]}}, "notes_on_the_results": {"notes": ["Through its 1 Br and 4 O, Zn shares corners with 4 Se. Through its 3 O, Se shares corners with 2 Zn. That count leaves out Rb.", "The formation energy is relative to bcc Rb, hcp Zn, H₂ molecules, trigonal Se, solid Br₂ and O₂ molecules.", "The relaxed crystal is itself among the listed phases, one from the Materials Project, and the Materials Project or the COD lists a sample in its space group.", "No moments survive from a start with parallel spins.", "The band gap is indirect, from the zone-boundary point k = (0, 0.5, 0) to Γ. The least direct gap lies at Γ. Here k is in the reciprocal axes of the conventional cell."]}, "run_times": {"relaxation_and_ground_state": ["The learned potential PET-MAD, first guess at the structure, which DFT may not use (26 atoms): 15 s on 4 vCPUs (Intel Xeon).", "r²SCAN single point, 2 runs (26 atoms): 10 s (90 k-points) and 13 s (24 k-points, spin-polarised) on 16 vCPUs (AMD EPYC).", "r²SCAN relaxation (26 atoms, 24 k-points, 6 steps): 13 s on 16 vCPUs (AMD EPYC).", "r²SCAN single point with band energies, 2 runs (26 atoms, 24 k-points): 11 s (bands at 25 k-points) and 17 s (bands at 76 k-points) on 16 vCPUs (AMD EPYC).", "Together these used 18 vCPU-minutes."]}}